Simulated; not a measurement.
{"formula": "ZnCo2F6", "space_group": "P-31m", "property": "orbital make-up of the electronic states", "method": {"name": "r²SCAN+U (U = 2.3 eV on Co), with Löwdin's projections of the states", "program": "our DFT code", "known_error": "In our tests on eleven compounds of Cr to Ni, VASP's U, which acts on other orbitals than our DFT code's, gave the d states 1 to 9 points more of the valence edge, in one made the lowest empty state another band's, and moved the d states' centre up by up to 0.4 eV and the anion's p down by up to 0.6 in the five where those were compared, while another choice of orbitals often changes a share by 10 to 60% of itself."}, "notes": ["Our DFT code projects the states on free atoms' orbitals, made orthogonal by Löwdin's method, and our own script averages over energy, so counts and shares are approximate.", "A shell's centre is the mean energy of the middle 80% of its filled states, over all its element's atoms, and its marks are the means around their 10% and 90% points. Its count includes its share of the bonds, so a formally empty shell has one too.", "What a shell has below the lowest energy that is counted, as in the 2s bands of N, O and F, is left out, so its count can be short.", "In our tests against measurement (in arXiv:1505.05245 and arXiv:2007.11150), r²SCAN put the d states of Zn and Cd 1.6 to 3.2 eV too high.", "Energies are from the valence-band top, and states are counted down to −12 eV, or −17 for Zn 3d. A shell may have gaps between its marks, so its centre is a mean and needn't be a level. Weight in a distant band can pull a mark far out, and the centre too.", "The U lowers the filled states of the shell that it acts on and raises the empty ones, so these figures depend on its size.", "The shares of the highest filled and the lowest empty state are means over any states that are degenerate with them. Those within 0.3 eV can differ, since a flatter band nearby can outweigh that state.", "The rest of the states lies in shells that aren't named, such as most elements' outer s, or in no orbital, as between the atoms. At the lowest empty state it is so large that the named shells are a poor description. Most metals' empty p shells aren't projected on, so their neighbours' counts and shares take in part of that weight.", "The remaining notes are on the crystal's structure and ground state.", "In our tests on five chlorides and bromides, the gap in r²SCAN with a U was up to 1.5 eV too narrow. We have tested no fluoride, whose gap may be several eV too narrow.", "r²SCAN+U can choose the wrong magnetic order, or give one to a crystal that really has none."], "caution": "The crystal's structure or ground state is in some doubt; see the notes after the results.", "structure": {"cell": {"a": 5.189, "c": 4.392}, "sites": [["Zn", "1a", 0, 0, 0], ["Co", "2d", "1/3", "2/3", 0.5], ["F", "6k", 0.3304, 0, 0.2562]], "relaxed_in": "r²SCAN+U (U = 2.3 eV on Co)", "starting_structure": "a calculated one from the Alexandria database"}, "values": {"filled_shells": {"Zn 3d": {"electrons_per_atom": 10.0, "centre_eV": -4.16, "lower_mark_eV": -5.9, "upper_mark_eV": -2.4}, "Co 3d": {"electrons_per_atom": 7.1, "centre_eV": -2.21, "lower_mark_eV": -5.5, "upper_mark_eV": -0.2}, "F 2p": {"electrons_per_atom": 5.7, "centre_eV": -4.1, "lower_mark_eV": -6.1, "upper_mark_eV": -1.9}}, "shares_within_0.3_eV_of_the_valence_band_top_percent": {"Co 3d": 88, "F 2p": 12}, "shares_within_0.3_eV_of_the_conduction_band_bottom_percent": {"Co 3d": 95, "F 2p": 3, "the rest": 2}, "shares_of_the_highest_filled_state_percent": {"Co 3d": 84, "F 2p": 15, "Zn 3d": 1}, "shares_of_the_lowest_empty_state_percent": {"F 2p": 1, "the rest": 99}}, "ground_state": {"method": "r²SCAN+U", "program": "our DFT code", "energy_above_hull_meV_per_atom": 34, "magnetic_order": "antiferromagnetic"}, "notes_on_the_results": {"notes": ["The remaining notes are on the crystal's structure and ground state.", "The electrons with a U may settle in several states, and this is the lowest that a search found in this cell."]}, "run_times": {"this_property": ["Our DFT code, r²SCAN+U single point with density of states (18 atoms, 108 k-points, 1,183-point k-mesh for the density of states, spin-polarised): 33 s on 16 vCPUs (AMD EPYC)."]}}